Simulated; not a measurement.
{"series": "Guests put into the same voids of amorphous Ni₅₅W₄₅, in which only the guest changes", "guest": "B", "host": "amorphous Ni₅₅W₄₅", "what": "One extra B atom, put in turn into each cell's roomiest void and the roomiest that lies 4.5 Å or more from that, and the lowest way that was found out of the place in which it comes to rest. That can be the site of a host atom, which it has pushed away. These are single hops, often uphill or with neighbours moving too, and not a path across the film.", "method": "Plane-wave PAW DFT in our DFT code, in neutral cells at the host's own lattice, with a Gaussian smearing of 0.1 eV and no vibrational terms. r²SCAN relaxed the atoms to about 0.025 eV/Å, and ran climbing-image elastic bands to 0.06, at the one k-point (¼, ¼, ¼) and without the program's default test that a top has only one unstable direction. Its energies are single points with a search for lower electronic states, on a shifted 2×2×2 mesh, with a smooth cutoff centred on 510 eV, and are extrapolated to no smearing. PBEsol and RPBE have the same structures, scaled to the host's volume in that functional, with no relaxation or search of their own, so a very low barrier can come out negative. They start from r²SCAN's state, or for a foreign guest from V to Ni afresh, with a moment on it.", "search": "The learned potential PET-MAD-S 1.6 let the guest fall, up to six times, to any lower state that it found within 2 Å or behind a barrier under 0.3 eV. It then pulled it in up to 16 directions until it rested in a well 2 Å or more away, and relaxed up to six of those paths. r²SCAN ran up to four of the lowest. From r²SCAN's start, another learned potential then made bands to up to 32 points around the guest, and r²SCAN ran up to three of the lowest. Where r²SCAN met a lower start, both searches proposed again from there, for up to six rounds in all. r²SCAN's lowest band from the last start that moves the guest 1.8 Å or more is given, with any that ends in a well preferred.", "definitions": "The solution energy is the cell's with the guest, less the host's and that of an atom of the guest's element. Where the host relaxed to a lower state once the guest was taken out, that state is the reference (host_settled_by_eV). The barrier is the path's top over its start, and the top over the element is the sum of those two. Any settling of the glass along the path counts in its top and end. An element's reference is its crystal, relaxed in each functional: α-rhombohedral B. A rate is (kT/h) exp(−barrier/kT), with that prefactor assumed, for a guest that is already at the start. It ignores the hop back, and so is no rate of diffusion. Neighbours lie within 0.45 Å of the sum of the two covalent radii. Charges and volumes are Bader's, and are null where the program warned of unstable basins at or beside the guest, and for Be, whose charges proved erratic. Moments are Hirshfeld's, and in a host that is otherwise no magnet a small one on the cell alone may be an artefact. atoms_near lists those within 3.6 Å of the guest, by their x, y and z from it in Å. band is at the one k-point, and gives each image's distance of the guest from its start in Å, and its energy in eV. Of the other bands, an unfinished one was usually stopped as too high, so its top is no saddle, and one to no well ends under 0.05 eV below its top. band's_warnings are the program's own codes. estimated_change_at_a_relaxed_volume_eV comes from the pressures and the bulk modulus, and isn't included in any value.", "lab_check": "This missed its check. In 16 scored cases in glasses of metals alone, the main method's mean barrier was on average 48% from the measured activation energy of diffusion (Hahn et al., 1987; Dörner and Mehrer, 1991; Sharma et al., 1994; Faupel et al., 2003; Rigoni et al., 2024), and too low in all, where our mark was 20%. So these single hops' barriers and rates shouldn't be taken for those of long-range diffusion. Changes between guests in one glass were off by a mean of 0.18 eV, or 65% of their measured size, and 8 of the 8 over 0.3 eV had the right sign. Ag's mean barrier in CuZr was 32% over a doubtful measurement that we had set aside beforehand. No solution energy was checked.", "known_errors": "Sites differ, so in nitrides and carbides a case's mean solution energy has a standard error of about 0.24 eV (34% of its typical size), and its mean barrier one of 0.23 eV (18%). In other hosts those are 0.16 eV (26%) and 0.18 eV (16%). A missed path leaves a barrier too high, and a missed site leaves a solution energy too high and usually its barrier too low. A settling of the glass that no run exposed counts as binding, and leaves a solution energy too low. The later rounds of the search lowered the first round's top by over 0.1 eV in 161 of 791 voids. In 5% of hops the motion across the top is chiefly the host's, so the barrier of the guest's own step may differ. In 15 cases, a search twice as hard from another seed moved 90 solution energies by a mean of 0.24 eV (31% of their mean size): 22 down and 14 up by over 0.1 eV, and at worst by 2.0. It moved 88 barriers by a mean of 0.29 eV (22% of their mean size): 22 down and 24 up by over 0.1 eV, and at worst by 2.5. It moved those 15 cases' mean barriers by a mean of 0.16 eV (12% of their mean size). Going from the one k-point to the mesh moved 1309 barriers of voids and vacancies by a mean of 0.05 eV (5% of their mean size), and a 3×3×3 mesh then moved 16 voids' barriers by a mean of 0.02 eV (1% of their mean size). VASP's r²SCAN, on the same structures, differed from 23 barriers by a mean of 0.005 eV (0.5% of their mean size). The test of a top's order left 13 voids' barriers unchanged, 12 of them in metallic glasses. Three more, in trial cells of nitrides, gave no comparison, as the repeat found a lower start. No larger cell was tried.", "the_host": {"cells": "3 periodic cells with no surface, chosen from four or five for a low energy and no strong Bragg peak, though so small a cell can be partly ordered or demixed. Learned potentials quenched them from the melt (NEP89, under 1 GPa, at about 2 and 30 K/ps; PET-MAD-S 1.6 at about 60 K/ps). The learned PET-MAD-S 1.6 annealed each briefly and kept whichever of 520 or more local disturbances, swaps of unlike atoms among them, lowered it, and r²SCAN relaxed it to about zero stress. Such a glass can still settle further, and a deposited film can be more porous, less pure or crystalline.", "atoms_in_a_cell": {"Ni": 55, "W": 45}, "in_r²SCAN_without_spin": {"density_g_cm3": 14.75, "one_cell's_rough_bulk_modulus_GPa": 280, "states_at_the_Fermi_level_per_eV_and_atom": 0.85, "mean_Bader_charges_e": {"Ni": -0.38, "W": 0.46}}}, "over_the_voids": {"solution_energy_eV": {"count": 6, "mean": {"r²SCAN": -1.26, "PBEsol": -1.28, "RPBE": -1.11}, "r²SCAN's_range": [-1.48, -1.1], "r²SCAN's_standard_error": 0.06, "methods'_agreement_beyond_0.05_eV": {"on_each_member's_sign": {"agree": 6, "disagree": 0}, "on_each_pair's_order": {"agree": 13, "disagree": 0, "too_close_to_tell": 2}}}, "barrier_eV": {"count": 6, "mean": {"r²SCAN": 1.37, "PBEsol": 1.36, "RPBE": 1.23}, "r²SCAN's_range": [0.82, 2.08], "r²SCAN's_standard_error": 0.18, "methods'_agreement_beyond_0.05_eV": {"on_each_member's_sign": {"agree": 6, "disagree": 0}, "on_each_pair's_order": {"agree": 12, "disagree": 1, "too_close_to_tell": 2}}}, "top_over_the_element_eV": {"count": 6, "mean": {"r²SCAN": 0.11, "PBEsol": 0.08, "RPBE": 0.12}, "r²SCAN's_range": [-0.3, 0.69], "r²SCAN's_standard_error": 0.16, "methods'_agreement_beyond_0.05_eV": {"on_each_member's_sign": {"agree": 5, "disagree": 0, "too_close_to_tell": 1}, "on_each_pair's_order": {"agree": 14, "disagree": 0, "too_close_to_tell": 1}}}}, "voids": [{"cell": 1, "solution_energy_eV": {"r²SCAN": -1.48, "PBEsol": -1.56, "RPBE": -1.32}, "end_over_start_eV": {"PBEsol": 0.51, "RPBE": 0.51}, "log10_of_the_hop's_rate_per_s": {"100 °C": {"r²SCAN": -6.8, "PBEsol": -6.9, "RPBE": -4.1, "spread": 2.8}, "400 °C": {"r²SCAN": 2.2, "PBEsol": 2.2, "RPBE": 3.7, "spread": 1.5}}, "in_r²SCAN": {"start's_distance_from_the_void_Å": 0.2, "at_the_start": {"neighbours": {"Ni": {"count": 4, "shortest_Å": 2.08, "mean_Å": 2.11}, "W": {"count": 4, "shortest_Å": 2.28, "mean_Å": 2.34}}, "charge_e": -0.68, "volume_Å³": 8.4, "moment_μB": 0.0, "atoms_near": "Ni -1.59 1.10 -0.79; Ni -0.88 -1.48 1.17; Ni 0.43 0.27 -2.04; Ni 2.02 -0.50 -0.57; W 0.88 2.09 -0.20; W 0.03 -2.10 -1.04; W 1.54 0.33 1.74; W -1.27 0.85 1.84; Ni -2.45 -1.90 -0.80; Ni 1.52 -2.18 1.79; Ni -0.07 -0.84 3.27; Ni -1.37 3.09 0.77; Ni -3.21 -0.69 1.28; W -1.86 -0.40 -3.04"}, "host_atoms_displaced_over_1_Å_at_the_start": {}, "rise_in_the_cell's_pressure_on_insertion_GPa": 0.66, "estimated_change_at_a_relaxed_volume_eV": {"solution_energy": -0.01, "barrier": -0.03}, "at_the_top": {"neighbours": {"Ni": {"count": 2, "shortest_Å": 1.89, "mean_Å": 1.94}, "W": {"count": 3, "shortest_Å": 2.16, "mean_Å": 2.28}}, "charge_e": -0.37, "volume_Å³": 8.6, "moment_μB": 0.0, "atoms_near": "Ni -0.46 0.33 -1.80; Ni 0.59 -1.72 0.78; W 0.37 0.50 2.07; W -0.30 2.24 0.07; W -1.24 -1.89 -0.89; Ni -1.90 -1.13 1.34; Ni 2.22 1.42 0.60; Ni 1.25 -1.89 -1.56; Ni -2.64 1.08 -0.37; Ni 1.51 1.80 -1.73; Ni 2.81 -1.01 0.82; W -2.43 1.14 2.19"}, "moving_most_across_the_top": "the guest", "at_the_end": {"neighbours": {"Ni": {"count": 6, "shortest_Å": 2.03, "mean_Å": 2.11}, "W": {"count": 3, "shortest_Å": 2.45, "mean_Å": 2.65}}, "charge_e": -0.35, "volume_Å³": 7.9, "moment_μB": 0.0}, "jump_Å": 2.58, "neighbours_left_behind": 4, "other_atoms_that_moved_over_1_Å": ["Ni 1.7"], "band": [[0.0, 0.0], [0.1, 0.37], [0.1, 0.66], [0.1, 0.63], [0.5, 1.01], [1.2, 1.48], [2.3, 0.69], [2.6, 0.63]], "other_bands'_tops_eV": ["1.48", "1.48", "1.49", "1.54", "1.73 (unfinished)"], "moved_with_spin": false, "rise_in_the_cell's_pressure_from_start_to_top_GPa": 0.88}}, {"cell": 1, "solution_energy_eV": {"r²SCAN": -1.1, "PBEsol": -1.1, "RPBE": -0.98}, "barrier_eV": {"r²SCAN": 1.51, "PBEsol": 1.41, "RPBE": 1.33}, "top_over_the_element_eV": {"r²SCAN": 0.41, "PBEsol": 0.31, "RPBE": 0.36}, "end_over_start_eV": {"r²SCAN": 1.0, "PBEsol": 1.01, "RPBE": 0.89}, "log10_of_the_hop's_rate_per_s": {"100 °C": {"r²SCAN": -7.5, "PBEsol": -6.2, "RPBE": -5.1, "spread": 2.4}, "400 °C": {"r²SCAN": 1.9, "PBEsol": 2.6, "RPBE": 3.2, "spread": 1.3}}, "in_r²SCAN": {"start's_distance_from_the_void_Å": 0.1, "at_the_start": {"neighbours": {"Ni": {"count": 2, "shortest_Å": 2.04, "mean_Å": 2.05}, "W": {"count": 7, "shortest_Å": 2.24, "mean_Å": 2.41}}, "charge_e": -0.91, "volume_Å³": 8.4, "moment_μB": 0.0}, "host_atoms_displaced_over_1_Å_at_the_start": {}, "rise_in_the_cell's_pressure_on_insertion_GPa": 1.02, "estimated_change_at_a_relaxed_volume_eV": {"solution_energy": -0.02, "barrier": -0.02}, "at_the_top": {"neighbours": {"Ni": {"count": 3, "shortest_Å": 1.89, "mean_Å": 2.24}, "W": {"count": 5, "shortest_Å": 2.1, "mean_Å": 2.35}}, "charge_e": -0.73, "volume_Å³": 8.8, "moment_μB": 0.0, "atoms_near": "Ni -0.57 -0.06 -1.80; W -0.21 0.91 1.88; W -0.46 -2.12 -0.31; W 0.52 2.12 -0.84; Ni 1.75 -1.07 -1.20; Ni -1.83 1.65 -0.08; W 2.12 -0.40 1.21; W -2.39 -0.48 0.98; W 0.01 -1.43 3.08; W 3.03 1.22 -1.01; W 1.30 0.84 -3.11; W 2.25 2.31 1.39; W -3.07 0.01 -1.72"}, "moving_most_across_the_top": "the guest", "at_the_end": {"neighbours": {"Ni": {"count": 2, "shortest_Å": 1.87, "mean_Å": 1.91}, "W": {"count": 5, "shortest_Å": 2.16, "mean_Å": 2.27}}, "charge_e": -0.79, "volume_Å³": 8.1, "moment_μB": 0.0}, "jump_Å": 1.99, "neighbours_left_behind": 5, "other_atoms_that_moved_over_1_Å": [], "band": [[0.0, 0.0], [0.0, 0.07], [0.5, 0.93], [1.1, 1.58], [1.6, 1.42], [2.0, 1.06], [2.0, 0.99]], "other_bands'_tops_eV": ["1.62", "1.76 (unfinished)", "1.76 (unfinished)", "1.77 (unfinished)", "1.77 (unfinished)"], "moved_with_spin": false, "rise_in_the_cell's_pressure_from_start_to_top_GPa": 0.44}}, {"cell": 2, "solution_energy_eV": {"r²SCAN": -1.12, "PBEsol": -1.13, "RPBE": -0.94}, "barrier_eV": {"r²SCAN": 0.82, "PBEsol": 0.82, "RPBE": 0.72}, "top_over_the_element_eV": {"r²SCAN": -0.3, "PBEsol": -0.31, "RPBE": -0.22}, "end_over_start_eV": {"r²SCAN": 0.21, "PBEsol": 0.13, "RPBE": 0.13}, "log10_of_the_hop's_rate_per_s": {"100 °C": {"r²SCAN": 1.8, "PBEsol": 1.9, "RPBE": 3.1, "spread": 1.3}, "400 °C": {"r²SCAN": 7.0, "PBEsol": 7.0, "RPBE": 7.7, "spread": 0.7}}, "in_r²SCAN": {"start's_distance_from_the_void_Å": 1.3, "at_the_start": {"neighbours": {"Ni": {"count": 4, "shortest_Å": 1.94, "mean_Å": 2.13}, "W": {"count": 4, "shortest_Å": 2.31, "mean_Å": 2.37}}, "charge_e": -0.61, "volume_Å³": 8.3, "moment_μB": 0.0, "atoms_near": "Ni 0.03 -1.94 0.06; Ni -0.69 0.87 -1.61; Ni -1.29 -0.79 1.72; W -1.38 1.72 0.70; Ni -2.14 -0.81 -0.46; W 0.86 0.43 2.13; W 1.29 1.98 -0.09; W 1.61 -0.48 -1.78; W -0.85 -1.58 -2.34; Ni 3.17 0.42 0.59; W 2.60 -2.15 0.35; W 0.88 -2.26 2.53"}, "host_atoms_displaced_over_1_Å_at_the_start": {}, "rise_in_the_cell's_pressure_on_insertion_GPa": 0.81, "estimated_change_at_a_relaxed_volume_eV": {"solution_energy": -0.01, "barrier": -0.01}, "at_the_top": {"neighbours": {"Ni": {"count": 4, "shortest_Å": 1.89, "mean_Å": 2.0}, "W": {"count": 2, "shortest_Å": 2.3, "mean_Å": 2.34}}, "charge_e": -0.31, "volume_Å³": 8.1, "moment_μB": 0.0, "atoms_near": "Ni 0.24 1.28 -1.37; Ni 1.10 -1.55 0.41; Ni -0.57 -0.52 1.83; Ni -1.23 -1.80 -0.15; W -0.42 2.03 0.99; W 0.08 -1.17 -2.08; Ni -2.33 1.40 -0.74; W 2.52 -0.16 -1.49; W 1.69 0.66 2.31; W 2.20 2.29 0.21; W -2.79 0.76 1.68; Ni -1.49 0.79 -2.99; Ni -3.46 -0.86 -0.47"}, "moving_most_across_the_top": "the guest", "at_the_end": {"neighbours": {"Ni": {"count": 6, "shortest_Å": 2.05, "mean_Å": 2.16}, "W": {"count": 3, "shortest_Å": 2.38, "mean_Å": 2.5}}, "charge_e": -0.41, "volume_Å³": 8.2, "moment_μB": 0.0}, "jump_Å": 2.04, "neighbours_left_behind": 3, "other_atoms_that_moved_over_1_Å": ["Ni 1.6"], "band": [[0.0, 0.0], [0.1, 0.36], [0.2, 0.41], [0.9, 0.8], [1.4, 0.64], [1.9, 0.27], [2.0, 0.21]], "other_bands'_tops_eV": ["0.80", "0.80", "1.36"], "moved_with_spin": false, "rise_in_the_cell's_pressure_from_start_to_top_GPa": 0.47}}, {"cell": 2, "solution_energy_eV": {"r²SCAN": -1.22, "PBEsol": -1.25, "RPBE": -1.14}, "barrier_eV": {"r²SCAN": 0.95, "PBEsol": 0.92, "RPBE": 0.93}, "top_over_the_element_eV": {"r²SCAN": -0.27, "PBEsol": -0.33, "RPBE": -0.21}, "end_over_start_eV": {"r²SCAN": 0.41, "PBEsol": 0.37, "RPBE": 0.44}, "log10_of_the_hop's_rate_per_s": {"100 °C": {"r²SCAN": 0.0, "PBEsol": 0.5, "RPBE": 0.3, "spread": 0.5}, "400 °C": {"r²SCAN": 6.0, "PBEsol": 6.3, "RPBE": 6.2, "spread": 0.3}}, "in_r²SCAN": {"start's_distance_from_the_void_Å": 0.3, "at_the_start": {"neighbours": {"Ni": {"count": 3, "shortest_Å": 1.99, "mean_Å": 2.06}, "W": {"count": 5, "shortest_Å": 2.2, "mean_Å": 2.3}}, "charge_e": -0.8, "volume_Å³": 7.9, "moment_μB": 0.0}, "host_atoms_displaced_over_1_Å_at_the_start": {}, "rise_in_the_cell's_pressure_on_insertion_GPa": 1.03, "estimated_change_at_a_relaxed_volume_eV": {"solution_energy": -0.02, "barrier": 0.0}, "at_the_top": {"neighbours": {"Ni": {"count": 3, "shortest_Å": 1.95, "mean_Å": 1.97}, "W": {"count": 4, "shortest_Å": 2.22, "mean_Å": 2.37}}, "charge_e": -0.58, "volume_Å³": 8.2, "moment_μB": 0.0, "atoms_near": "Ni 0.07 0.87 1.75; Ni -1.19 -1.20 -1.03; Ni 0.38 -1.78 0.78; W 1.52 -0.86 -1.37; W -0.87 2.01 -0.45; W 1.99 1.43 0.13; W -2.00 -0.70 1.45; Ni 1.09 1.60 -2.16; W -3.01 0.61 -0.82; W -1.27 0.72 -2.97; W 0.51 -0.86 3.33; Ni 0.26 -3.24 -1.24"}, "moving_most_across_the_top": "the guest", "at_the_end": {"neighbours": {"Ni": {"count": 3, "shortest_Å": 2.01, "mean_Å": 2.15}, "W": {"count": 5, "shortest_Å": 2.19, "mean_Å": 2.43}}, "charge_e": -0.69, "volume_Å³": 8.9, "moment_μB": 0.0}, "jump_Å": 2.65, "neighbours_left_behind": 5, "other_atoms_that_moved_over_1_Å": [], "band": [[0.0, 0.0], [0.3, 0.33], [1.1, 0.98], [1.7, 0.87], [1.9, 0.99], [2.2, 0.77], [2.5, 0.45], [2.6, 0.34]], "other_bands'_tops_eV": ["0.99", "1.88 (unfinished)", "2.01 (unfinished)"], "moved_with_spin": false, "rise_in_the_cell's_pressure_from_start_to_top_GPa": 0.08}}, {"cell": 3, "solution_energy_eV": {"r²SCAN": -1.39, "PBEsol": -1.41, "RPBE": -1.21}, "barrier_eV": {"r²SCAN": 2.08, "PBEsol": 2.13, "RPBE": 1.92}, "top_over_the_element_eV": {"r²SCAN": 0.69, "PBEsol": 0.72, "RPBE": 0.71}, "end_over_start_eV": {"r²SCAN": 0.73, "PBEsol": 0.75, "RPBE": 0.6}, "log10_of_the_hop's_rate_per_s": {"100 °C": {"r²SCAN": -15.2, "PBEsol": -15.9, "RPBE": -13.1, "spread": 2.8}, "400 °C": {"r²SCAN": -2.4, "PBEsol": -2.8, "RPBE": -1.3, "spread": 1.5}}, "in_r²SCAN": {"start's_distance_from_the_void_Å": 0.4, "at_the_start": {"neighbours": {"Ni": {"count": 5, "shortest_Å": 1.96, "mean_Å": 2.07}, "W": {"count": 4, "shortest_Å": 2.29, "mean_Å": 2.47}}, "charge_e": -0.55, "volume_Å³": 7.7, "moment_μB": 0.0}, "host_atoms_displaced_over_1_Å_at_the_start": {}, "rise_in_the_cell's_pressure_on_insertion_GPa": 0.86, "estimated_change_at_a_relaxed_volume_eV": {"solution_energy": -0.01, "barrier": -0.03}, "at_the_top": {"neighbours": {"Ni": {"count": 2, "shortest_Å": 1.82, "mean_Å": 1.88}, "W": {"count": 5, "shortest_Å": 2.11, "mean_Å": 2.42}}, "charge_e": -0.6, "volume_Å³": 8.3, "moment_μB": 0.0, "atoms_near": "Ni -0.33 -1.23 1.30; Ni 1.20 1.39 0.60; W 0.16 0.55 -2.03; W -2.14 0.65 0.25; W 2.24 -0.67 -0.14; W -0.25 -2.06 -1.42; Ni -0.76 2.62 0.82; W -0.19 0.99 2.69; Ni -2.30 -0.56 -1.95; Ni -2.58 -1.79 0.29; Ni 1.38 -2.81 0.74; Ni -1.85 2.03 -1.83; Ni 2.25 1.95 -1.70; W 1.84 -1.16 2.73"}, "moving_most_across_the_top": "the guest", "at_the_end": {"neighbours": {"Ni": {"count": 3, "shortest_Å": 1.88, "mean_Å": 2.07}, "W": {"count": 4, "shortest_Å": 2.13, "mean_Å": 2.23}}, "charge_e": -0.7, "volume_Å³": 7.9, "moment_μB": 0.0}, "jump_Å": 4.03, "neighbours_left_behind": 8, "other_atoms_that_moved_over_1_Å": [], "band": [[0.0, 0.0], [0.9, 1.18], [1.7, 1.87], [2.0, 1.89], [2.3, 2.15], [2.5, 1.85], [3.0, 1.48], [3.2, 1.49], [3.2, 1.85], [3.7, 1.54], [4.0, 0.78]], "other_bands'_tops_eV": ["2.22", "2.23", "2.38", "2.06 (to no well)", "2.06 (to no well)"], "moved_with_spin": false, "rise_in_the_cell's_pressure_from_start_to_top_GPa": 0.76}}, {"cell": 3, "solution_energy_eV": {"r²SCAN": -1.23, "PBEsol": -1.26, "RPBE": -1.05}, "barrier_eV": {"r²SCAN": 1.41, "PBEsol": 1.43, "RPBE": 1.21}, "top_over_the_element_eV": {"r²SCAN": 0.18, "PBEsol": 0.18, "RPBE": 0.16}, "end_over_start_eV": {"r²SCAN": 0.62, "PBEsol": 0.68, "RPBE": 0.51}, "log10_of_the_hop's_rate_per_s": {"100 °C": {"r²SCAN": -6.1, "PBEsol": -6.4, "RPBE": -3.5, "spread": 2.9}, "400 °C": {"r²SCAN": 2.6, "PBEsol": 2.4, "RPBE": 4.1, "spread": 1.7}}, "in_r²SCAN": {"start's_distance_from_the_void_Å": 0.3, "at_the_start": {"neighbours": {"Ni": {"count": 4, "shortest_Å": 1.97, "mean_Å": 2.03}, "W": {"count": 4, "shortest_Å": 2.21, "mean_Å": 2.41}}, "charge_e": -0.62, "volume_Å³": 7.8, "moment_μB": 0.0}, "host_atoms_displaced_over_1_Å_at_the_start": {}, "rise_in_the_cell's_pressure_on_insertion_GPa": 0.82, "estimated_change_at_a_relaxed_volume_eV": {"solution_energy": -0.01, "barrier": -0.02}, "at_the_top": {"neighbours": {"Ni": {"count": 3, "shortest_Å": 1.9, "mean_Å": 2.19}, "W": {"count": 3, "shortest_Å": 2.13, "mean_Å": 2.2}}, "charge_e": -0.56, "volume_Å³": 8.6, "moment_μB": 0.0}, "moving_most_across_the_top": "the guest", "at_the_end": {"neighbours": {"Ni": {"count": 3, "shortest_Å": 1.94, "mean_Å": 2.08}, "W": {"count": 4, "shortest_Å": 2.18, "mean_Å": 2.28}}, "charge_e": -0.69, "volume_Å³": 8.2, "moment_μB": 0.0}, "jump_Å": 2.1, "neighbours_left_behind": 4, "other_atoms_that_moved_over_1_Å": [], "band": [[0.0, 0.0], [0.0, -0.02], [0.1, 0.07], [0.6, 0.84], [1.2, 1.37], [1.7, 0.82], [2.1, 0.51]], "band's_warnings": ["neb_end_point"], "other_bands'_tops_eV": ["1.38", "1.43", "2.00 (unfinished)", "2.06 (unfinished)", "2.09 (unfinished)"], "moved_with_spin": false, "rise_in_the_cell's_pressure_from_start_to_top_GPa": 0.62}}], "run_times": ["a search for paths on the learned potential PET-MAD-S 1.6 (101 atoms): 2,622 s on 16 vCPUs (AMD EPYC).", "r²SCAN relaxations and elastic bands in our DFT code, for a guest in a void, 12 runs (101 atoms): 25 to 85 s each on one H100.", "searches for saddles and their ends with a learned potential, and not DFT, 6 runs (101 atoms): 41 to 124 s each on one shared H100.", "searches for lower electronic states, and single points in r²SCAN, PBEsol and RPBE, in our DFT code, 7 runs (100 to 101 atoms): 49 to 141 s each on one H100.", "r²SCAN relaxation of an element's crystal in our DFT code (12 atoms): 8 s on 8 vCPUs (AMD EPYC).", "PBEsol relaxation of an element's crystal in our DFT code (12 atoms): 7 s on 8 vCPUs (AMD EPYC).", "RPBE relaxation of an element's crystal in our DFT code (12 atoms): 7 s on 8 vCPUs (AMD EPYC).", "searches for lower electronic states, and single points in r²SCAN, PBEsol and RPBE, in our DFT code, 2 runs (100 atoms): 46 to 49 s each on one H200."]}